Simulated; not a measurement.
{"formula": "NbIr2", "space_group": "I4_1/amd", "property": "relaxed structure and formation energy", "method": {"name": "r²SCAN", "program": "dft", "known_error": "On alloys and other crystals with few anions or none in our tests, it missed measured formation enthalpies by 0.05 eV per atom and volumes by 1.5% on average. Its competing phases and elements may have used any of our builds. Put on one zero, their energies agreed within 0.13 meV per atom in nine of ten, but about one magnetic run in fifty ended in another state."}, "notes": ["A learned potential took the relaxation's first steps, and DFT finished it. No distortion of lower symmetry was looked for, except any that an order of spins or orbitals brings, so the crystal may be unstable against one.", "The values with spin–orbit coupling rest on a further run, with no atom moved. All the others leave it out.", "The hull is built from a list of measured and predicted phases of these elements, in the same method. Most of those were relaxed by a learned potential and then loosely by DFT, which in a few left the potential's cell as it was.", "In our tests the cohesive energies of 22 transition metals missed by 0.4 eV per atom on average, and a compound carries its elements' errors in proportion.", "The states at the Fermi level are averaged over about 0.1 eV.", "A label such as Ir1 counts that element's sites, in the structure's order.", "The formation energy is relative to bcc Nb and fcc Ir.", "Our list of phases has no other structure of this formula, so none was compared."], "structure": {"origin_choice": 2, "cell": {"a": 3.897, "c": 24.079}, "sites": [["Nb", "8e", 0, 0.25, 0.2967], ["Ir", "8e", 0, 0.25, 0.1254], ["Ir", "8e", 0, 0.25, 0.7922]], "relaxed_in": "r²SCAN", "before_relaxation": {"source": "a calculated one from the Alexandria database", "space_group": "I4_1/amd", "origin_choice": 2, "cell": {"a": 3.927, "c": 24.2}, "sites": [["Nb", "8e", 0, 0.25, 0.2964], ["Ir", "8e", 0, 0.25, 0.1254], ["Ir", "8e", 0, 0.25, 0.7922]]}}, "values": {"formation_energy_eV_per_atom": -0.641, "energy_above_hull_meV_per_atom": 14, "cohesive_energy_eV_per_atom": 7.53, "band_gap_eV": 0.0, "states_at_fermi_level_per_eV_per_atom": 0.53, "unenhanced_sommerfeld_coefficient_mJ_per_K2_per_mol_of_atoms": 1.24, "density_g_per_cm3": 17.34, "volume_Å3_per_atom": 15.24, "magnetic_order": "none", "formation_energy_with_spin_orbit_eV_per_atom": -0.634, "band_gap_with_spin_orbit_eV": 0.0, "states_at_fermi_level_with_spin_orbit_per_eV_per_atom": 0.52, "dimensions_of_bonding": 3, "is_polar": false, "nearest_neighbours_Å": {"Nb–Ir": 2.7}, "neighbours": {"Nb": "10 Ir at 2.70 to 2.90 Å and 2 Nb at 2.98 Å [cuboctahedron]", "Ir1": "4 Nb (2 at 2.70 and 2 at 2.72 Å) and 8 Ir (4 at 2.76, 2 at 2.78 and 2 at 2.79 Å) [cuboctahedron]", "Ir2": "6 Nb (4 at 2.76 and 2 at 2.90 Å) and 6 Ir (2 at 2.78, 2 at 2.79 and 2 at 2.82 Å) [cuboctahedron]"}, "lowest_mixture_of_other_formulas": [{"formula": "NbIr3", "space_group": "P6_3/mmc", "share_of_atoms": 0.667, "formation_energy_eV_per_atom": -0.687, "structure_is_by_analogy": true}, {"formula": "NbIr", "space_group": "Cmcm", "share_of_atoms": 0.333, "formation_energy_eV_per_atom": -0.59}], "energy_above_that_mixture_meV_per_atom": 14}, "notes_on_the_results": {"notes": ["The NbIr₃ in the mixture lies 9 meV per atom below a measured form, which is in space group Pm-3m (COD 1538111).", "The relaxed crystal is itself among the listed phases, one from Alexandria.", "No lower state came from starting with parallel or opposed spins."]}, "run_times": {"relaxation_and_ground_state": ["The learned potential PET-MAD, first guess at the structure, which DFT may not use (12 atoms): 15 s on 4 vCPUs (AMD EPYC).", "r²SCAN single point, 9 runs (12 atoms): from 7 s (49 k-points, spin-polarised) to 39 s (484 k-points) on 4 vCPUs, summing to 3.4 min.", "r²SCAN single point, 3 runs (spin-polarised, light settings): from 12 s (12 atoms, 243 k-points) to 22 s (24 atoms, 100 k-points) on 16 vCPUs, summing to 51 s.", "r²SCAN relaxation (12 atoms, 200 k-points, 5 steps): 32 s on 4 vCPUs (Intel Xeon Platinum 8488C).", "r²SCAN single point with band energies (12 atoms, 256 k-points, bands at 119 k-points): 31 s on 4 vCPUs (Intel Xeon 6975P-C).", "r²SCAN single point with density of states (12 atoms, 144 k-points, 1,152-point k-mesh for the density of states): 8 s on 16 vCPUs (AMD EPYC).", "r²SCAN+SOC single point with density of states (12 atoms, 144 k-points, 1,152-point k-mesh for the density of states): 4 s on one H100 GPU.", "Together these used 35 vCPU-minutes and 4 s of an H100."]}}